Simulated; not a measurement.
{"formula": "Sr6Pt(CN2)2N3", "space_group": "P2_12_12", "property": "band gap and magnetic moments under pressure", "method": {"name": "r²SCAN, from cells of slightly less and more volume with the shape and atoms relaxed, at 0 K", "program": "dft", "known_error": "In our tests of r²SCAN on nine mostly stiff crystals without moments, the gap's dE/d ln V was on average 1.0 eV from the measured one and its dE/dP 7 meV per GPa, though a soft crystal's error per GPa can be many times that, and those tests say nothing of a magnet's slopes."}, "notes": ["The slopes leave out spin–orbit coupling, which can change them.", "The remaining notes are on the crystal's structure and ground state.", "r²SCAN can choose the wrong magnetic order, or give one to a crystal that really has none."], "caution": "Some of these results are doubtful; see the notes after them.", "values": {"gap_slope_with_pressure_meV_per_GPa": -10.4, "gap_slope_with_log_volume_eV": 0.66, "least_direct_gap_slope_with_log_volume_eV": 0.0, "log_moment_slope_with_log_volume": 0.24, "hydrostatic_bulk_modulus_GPa": 63.5}, "structure": {"cell": {"a": 9.993, "b": 14.636, "c": 3.845}, "sites": [["Sr", "4c", 0.0684, 0.3893, 0.4468], ["Sr", "4c", 0.1, 0.8344, -0.0082], ["Sr", "4c", 0.2439, 0.556, 0.9468], ["Pt", "2a", 0, 0, 0.5201], ["C", "4c", 0.2254, 0.2183, 0.6763], ["N", "2b", 0, 0.5, 0.9404], ["N", "4c", 0.1304, 0.2442, 0.8541], ["N", "4c", 0.1717, 0.6931, 0.4735], ["N", "4c", 0.1818, 0.9413, 0.5246]], "relaxed_in": "r²SCAN", "starting_structure": "a guess, made by putting other elements into another crystal's structure, and relaxing or resizing it with learned potentials"}, "ground_state": {"method": "r²SCAN", "program": "dft", "energy_above_hull_meV_per_atom": 0, "band_gap_eV": 0.18, "band_gap_with_spin_orbit_eV": 0.15, "magnetic_order": "antiferromagnetic", "kind_of_order_is_decided_in_this_method": false}, "notes_on_the_results": {"notes": ["With 1% less and more volume (steps of 0.01 in ln V), and the shape and atoms relaxed, in the same magnetic order, the pressure changes by +0.65 and −0.62 GPa, which is a bulk modulus of 63.5 GPa. Each 1% of volume changes a by 0.22%, b by 0.36% and c by 0.43%.", "The r²SCAN gap changes by −7 meV when squeezed and by +7 meV when stretched, so dE/d ln V is 0.66 eV and dE/dP is −10.4 meV per GPa.", "The least direct gap changes by 0 meV when squeezed and by 0 meV when stretched, so its dE/d ln V is 0.00 eV and its dE/dP is 0.0 meV per GPa.", "The integral of the spin density's size, which is 0.07 μB per atom, changes by −0.24% when squeezed and by +0.24% when stretched, so d ln m/d ln V is 0.24.", "A slope of under 1 eV in the volume is within the method's error, so even its sign is unsure.", "The remaining notes are on the crystal's structure and ground state.", "The magnetic order is undecided, since the lowest states are too close to rank with confidence.", "In its magnetic order, a distortion shifts atoms by up to 0.02 Å, which is averaged out in the structure that is given.", "The ground state's band edges weren't searched for again with spin–orbit coupling, so its gap with that may be too wide.", "In r²SCAN, a gap as narrow as this crystal's is often half the real one, or less."]}, "run_times": {"this_property": ["r²SCAN relaxation in a fixed cell, 7 runs (64 atoms, 40 k-points, spin-polarised): from 2.9 min (1 step) to 11 min (6 steps) on 16 vCPUs (AMD EPYC), summing to 54 min.", "r²SCAN single point with band energies, 3 runs (64 atoms, 40 k-points, bands at 63 k-points, spin-polarised): 4.1 to 5.7 min each on 16 vCPUs (AMD EPYC), summing to 14 min.", "Together these used 18 vCPU-hours."]}}